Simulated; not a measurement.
{"formula": "MgSeO3", "space_group": "Pnma", "property": "point defect", "of": {"defect": "C on O's site", "site": ["O", "8d", 0.1825, 0.0787, 0.3619]}, "method": {"name": "HSE06 supercell at one k-point, with the atoms held where r²SCAN left them after a search in PBEsol, and corrected for its size", "program": "VASP 6.6.1, with our DFT code for the band gap and the permittivities, and pydefect 0.10.1 for the correction"}, "notes": ["The remaining notes are on the crystal's structure and ground state.", "A real form can lie above another if it is made at high pressure or temperature. DFT can also misrank two forms, as r²SCAN puts rutile above anatase, and hcp Co above bcc.", "The gap in r²SCAN is typically 20 to 30% too narrow, by our tests."], "caution": "Some of these results are doubtful; see the notes after them.", "structure": {"cell": {"a": 5.933, "b": 7.663, "c": 5.004}, "sites": [["Mg", "4a", 0, 0, 0], ["Se", "4c", 0.0224, 0.25, 0.4819], ["O", "4c", 0.0691, 0.25, 0.8208], ["O", "8d", 0.1825, 0.0787, 0.3619]], "relaxed_in": "r²SCAN", "starting_structure": "a calculated one from the Materials Project"}, "values": {"host_band_gap_eV": 5.61, "stable_charges": null, "transition_levels": [{"charges": "+4/+2", "above_valence_band_eV": 1.61, "below_conduction_band_eV": 4.0}, {"charges": "+2/+1", "above_valence_band_eV": 1.93, "below_conduction_band_eV": 3.68}, {"charges": "+1/0", "above_valence_band_eV": null, "below_conduction_band_eV": null}, {"charges": "0/-1", "above_valence_band_eV": null, "below_conduction_band_eV": null}, {"charges": "-1/-2", "above_valence_band_eV": 2.88, "below_conduction_band_eV": 2.74}]}, "ground_state": {"method": "r²SCAN", "program": "our DFT code", "energy_above_hull_meV_per_atom": 37, "magnetic_order": "none"}, "notes_on_the_results": {"notes": ["Charges from +4 to −2 were calculated, in a supercell of 80 atoms whose images lie 10.0 Å apart. There, at one mean-value k-point, away from Γ, VASP relaxed 24 defect structures with PBEsol, and then, with r²SCAN, the best at each charge that the defect held. A relaxation stops, often at its first step in the second functional, once it is predicted to gain under 4 meV more in the first or 8 meV in the second, and that gain is counted. One that runs out of steps may have up to 50 meV left. The size correction (after Kumagai and Oba) uses a static permittivity of 7.2 to 10.6 by axis. Of two sites it is on the one that is lowest at a charge of −2, by 0.87 eV in PBEsol. Its other charges were started only there, and on another site its levels may differ.", "VASP then ran HSE06 on eight of the defect's structures and on the perfect cell, with the atoms held. Those are the states that were stable in r²SCAN or might become so, and the hybrid hasn't tested any other charge. The valence-band top is the perfect cell's highest level, moved by r²SCAN's step from its k-point to the true top, and the gap of 5.6 eV is HSE06's by our DFT code.", "The study in r²SCAN has these doubts. The closed shell at a charge of 0 came out unstable beside a stable open one, from whose structure it wasn't started. So a lower form or spin of it may have been missed, and its energy and levels aren't settled. That charge may be the lowest in mid-gap, so the energy there isn't settled. The hybrid ran only on its structures, so a level beside a charge of 0 isn't settled here either.", "As the Fermi level rises through the gap, the defect's charge seems to go from +4 to +2, then +1, then 0, then −1, then −2. (+4/+2) lies 1.61 eV above the valence-band top and 4.00 eV below the conduction-band bottom. It takes more than one electron at once (negative U), and there the charge +3 lies 0.22 eV higher. (+2/+1) lies 1.93 eV above the valence-band top and 3.68 eV below the conduction-band bottom. (+1/0) isn't settled, and came out 2.61 eV above the valence-band top and 3.01 eV below the conduction-band bottom. (0/−1) isn't settled, and came out 2.63 eV above the valence-band top and 2.98 eV below the conduction-band bottom. (−1/−2) lies 2.88 eV above the valence-band top and 2.74 eV below the conduction-band bottom.", "Counting from the valence-band top, the study from r²SCAN's energies, in the same gap, has (+4/+2) at 1.52 eV; (+2/+1) at 1.85 eV; (+1/−1) at 2.49 eV; (−1/−2) at 2.89 eV. Not all of that study's levels are settled.", "At a charge of −2, it has 2 Se at 1.83 to 1.89 Å and 2 Mg at 2.20 to 2.27 Å, where O had 1 Se at 1.73 Å and 2 Mg at 2.09 to 2.19 Å, and one Se atom has moved 0.8 Å towards the defect's site. At a charge of −1, with one unpaired electron and 62% of the atoms' spin on one C, it has 1 Se at 1.79 Å and 2 Mg at 2.14 to 2.21 Å, where O had 1 Se at 1.73 Å and 2 Mg at 2.09 to 2.19 Å. At a charge of 0, it has 1 O at 1.63 Å, 1 Se at 1.83 Å and 1 Mg at 2.21 Å, where O had 1 Se at 1.73 Å and 2 Mg at 2.09 to 2.19 Å (of which 1 Mg is now 2.31 Å away), and lies 0.5 Å off the site, and one O atom has moved 0.7 Å towards the defect's site. At a charge of +1, with one unpaired electron and 63% of the atoms' spin on one C, it has 1 O at 1.42 Å, 1 Se at 1.91 Å and 1 Mg at 2.31 Å, where O had 1 Se at 1.73 Å and 2 Mg at 2.09 to 2.19 Å (of which 1 Mg is now 2.51 Å away), and lies 0.7 Å off the site, and one O atom has moved 0.8 Å towards the defect's site. At a charge of +2, it has 1 O at 1.26 Å and 1 Mg at 2.21 Å, where O had 1 Se at 1.73 Å and 2 Mg at 2.09 to 2.19 Å (of which 1 Mg is now 3.22 Å away and 1 Se is now 2.00 Å away), and lies 1.1 Å off the site, and one O atom has moved 0.7 Å towards the defect's site.", "At a charge of +4, HSE06 leaves a force of 1.5 eV/Å, net of any in the perfect cell, on an atom, so that state might gain up to some tenths of an eV by relaxing.", "No charge more positive than +4 was calculated, though it may reach one, so a level may be missing. Only the nearest neighbours are listed, so longer bonds may be left out.", "HSE06 often makes so wide a gap too narrow, by a few tenths of an eV or, in the widest, by over 2 eV, so levels may lie further from one edge or both than is given, and one just inside the true gap may be missed.", "The remaining notes are on the crystal's structure and ground state.", "The crystal lies 37 meV per atom above another structure of this formula, one built by analogy with a form of NiSeO₃, in space group C2/c."], "on_the_method": {"known_error": "Only two deep acceptors' levels were checked, which were 0.06 and 0.13 eV deeper than measured."}}, "run_times": {"this_property": ["Our DFT code, r²SCAN single point (20 atoms, 54 k-points): 10 s on 4 vCPUs (AMD EPYC).", "Our DFT code, HSE06 single point with band energies (20 atoms, 24 k-points, bands at 2 k-points): 53 s on 16 vCPUs (AMD EPYC).", "Our DFT code, r²SCAN single point with band energies (20 atoms, 96 k-points, bands at 4 k-points): 14 s on 4 vCPUs (AMD EPYC).", "Our DFT code, r²SCAN DFPT Γ-point phonons, permittivity and Born charges with their ground state (20 atoms, 54 k-points, further k-points of its own for the field's response): 34 s on 16 vCPUs (AMD EPYC).", "pydefect, finite-size charge corrections, 39 runs: 2 to 4 s each on 4 vCPUs, summing to 99 s.", "Its runs, timed or not, include those on the perfect crystal, and the semilocal search for the defect's structures."]}}